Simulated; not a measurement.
{"formula": "BaPd2Si", "space_group": "P6_3/mmc", "property": "relaxed structure and formation energy", "method": {"name": "r²SCAN", "program": "dft", "known_error": "On alloys and other crystals with few anions or none in our tests, it missed measured formation enthalpies by 0.05 eV per atom and volumes by 1.5% on average. Its competing phases and elements may have used any of our builds. Put on one zero, their energies agreed within 0.13 meV per atom in nine of ten, but about one magnetic run in fifty ended in another state."}, "notes": ["A learned potential took the relaxation's first steps, and DFT finished it. No distortion of lower symmetry was looked for, except any that an order of spins or orbitals brings, so the crystal may be unstable against one.", "The hull is built from a list of measured and predicted phases of these elements, in the same method. Most of those were relaxed by a learned potential and then loosely by DFT, which in a few left the potential's cell as it was.", "In our tests the cohesive energies of 22 transition metals missed by 0.4 eV per atom on average, and a compound carries its elements' errors in proportion.", "The states at the Fermi level are averaged over about 0.1 eV.", "The formation energy is relative to bcc Ba, fcc Pd (ferromagnetic in r²SCAN, unlike the real metal; the moments lower that metal by about 10 meV per Pd atom) and diamond Si."], "caution": "Some of these results are doubtful; see the notes after them.", "values": {"formation_energy_eV_per_atom": -0.705, "energy_above_hull_meV_per_atom": 48, "cohesive_energy_eV_per_atom": 4.43, "band_gap_eV": 0.0, "states_at_fermi_level_per_eV_per_atom": 0.57, "unenhanced_sommerfeld_coefficient_mJ_per_K2_per_mol_of_atoms": 1.33, "density_g_per_cm3": 6.91, "volume_Å3_per_atom": 22.73, "magnetic_order": "none", "dimensions_of_bonding": 3, "is_polar": false, "nearest_neighbours_Å": {"Pd–Si": 2.54, "Ba–Pd": 3.33}, "neighbours": {"Ba": "8 Pd (2 at 3.33 and 6 at 3.41 Å), 6 Si at 3.77 Å and 6 Ba at 4.31 Å", "Pd": "3 Si at 2.54 Å, 3 Pd at 2.68 Å and 4 Ba (1 at 3.33 and 3 at 3.41 Å)", "Si": "6 Pd at 2.54 Å and 6 Ba at 3.77 Å"}, "lowest_mixture_of_other_formulas": [{"formula": "BaPd3Si", "space_group": "I4_1md", "share_of_atoms": 0.625, "formation_energy_eV_per_atom": -0.724, "structure_is_by_analogy": true}, {"formula": "BaPdSi", "space_group": "P2_13", "share_of_atoms": 0.375, "formation_energy_eV_per_atom": -0.803, "structure_is_from": "the Materials Project"}], "energy_above_that_mixture_meV_per_atom": 48}, "structure": {"cell": {"a": 4.309, "c": 11.311}, "sites": [["Ba", "2c", "1/3", "2/3", 0.25], ["Pd", "4f", "1/3", "2/3", 0.5443], ["Si", "2a", 0, 0, 0]], "relaxed_in": "r²SCAN", "before_relaxation": {"source": "a calculated one from the Alexandria database", "space_group": "P6_3/mmc", "cell": {"a": 4.318, "c": 11.548}, "sites": [["Ba", "2c", "1/3", "2/3", 0.25], ["Pd", "4f", "1/3", "2/3", 0.5461], ["Si", "2a", 0, 0, 0]]}}, "notes_on_the_results": {"notes": ["Another structure of this formula, one from OQMD in space group Pnma, lies 44 meV per atom below the crystal. That structure has a formation energy of −0.750 eV per atom and 23.2 Å³ per atom, and is listed with 16 atoms in its primitive cell. On its own mesh of k-points, that structure's gap is zero in r²SCAN.", "No lower state came from starting with parallel or opposed spins."]}, "run_times": {"relaxation_and_ground_state": ["The learned potential PET-MAD, first guess at the structure, which DFT may not use (8 atoms): 5 s on 4 vCPUs (AMD EPYC).", "r²SCAN single point, 9 runs (8 atoms): from 10 s (192 k-points, light settings) to 23 s (192 k-points, spin-polarised, light settings) on 4 vCPUs (Intel Xeon), summing to 2.5 min.", "r²SCAN single point, 2 runs (16 atoms, 96 k-points, spin-polarised, light settings): 13 to 16 s each on 16 vCPUs (Intel Xeon).", "r²SCAN relaxation (8 atoms, 324 k-points, 5 steps): 21 s on 4 vCPUs (Intel Xeon).", "r²SCAN relaxation (8 atoms, 720 k-points, 5 steps): 6 s on 16 vCPUs (AMD EPYC).", "r²SCAN single point with band energies (8 atoms, 324 k-points, bands at 120 k-points): 37 s on 4 vCPUs (Intel Xeon).", "Together these used 24 vCPU-minutes."]}}